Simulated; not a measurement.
{"formula": "Hf2ZrBi", "space_group": "P2_1/m", "property": "optical response and colour of a metal", "method": {"name": "r²SCAN", "program": "dft", "known_error": "In our tests on 21 metals, its reflectance near 633 nm missed the measured one by 4 percentage points in the median, but by 19 to 28 in copper, TiN and AuAl₂, and in an earlier test by 38 in VN."}, "notes": ["The spectrum is that of independent particles, without local fields or spin–orbit coupling. The free electrons' damping isn't calculated, but taken as 0.1 eV. The transitions between bands are smeared by 0.1 eV, and their lifetimes, which would smooth peaks and dips, are left out.", "A reflectance is a flat surface's at normal incidence, and the colour is that of its mirror reflection in daylight. They and ε are means over polarisations. The film is free-standing and has that mean ε, and the sunlight is AM1.5G. The sphere is far smaller than the wavelength, and a value for a range is a mean over photon energy.", "The lowest plasmon is taken as the first energy at which ε₁ rises through zero with an ε₂ under 2, or under 5 if that zero is sharp. The strongest peak of energy loss can lie far higher. Over 8 eV ε₁ often grazes zero, so the plasmon can be many eV wide, and another zero could have counted. Its energy hasn't been tested against measurement."], "structure": {"cell": {"a": 4.312, "b": 4.204, "c": 10.492, "beta": 98.91}, "sites": [["Hf", "2e", 0.0407, 0.25, 0.1083], ["Hf", "2e", 0.458, 0.25, 0.8933], ["Zr", "2e", 0.8611, 0.25, 0.612], ["Bi", "2e", 0.624, 0.25, 0.3293]], "relaxed_in": "r²SCAN", "starting_structure": "a calculated one from the Alexandria database"}, "values": {"unscreened_plasma_energy_of_free_electrons_eV": 3.09, "least_unscreened_plasma_energy_over_polarisations_eV": 2.08, "polarisation_of_plasmon_and_onset": "in the direction in which the crystal conducts best", "lowest_plasmon_eV": 16.29, "interband_onset_eV": null, "reflectance_percent": {"450 nm": 45, "550 nm": 46, "633 nm": 49, "650 nm": 50}, "permittivity_at_633_nm": {"ε1": 2.8, "ε2": 18}, "interband_ε2": {"0.5 eV": 41, "0.75 eV": 36, "1 eV": 28, "1.25 eV": 25, "1.5 eV": 23, "2 eV": 17, "3 eV": 15, "5 eV": 11}, "colour_CIELAB": {"L*": 74, "a*": 2, "b*": 2, "C*": 2}, "sunlight_absorbed_by_an_opaque_piece_percent": 48, "daylight_through_a_10_nm_film_percent": 28, "width_of_hyperbolic_range_eV": 0.0, "absorption_of_a_small_sphere_in_water_um2_per_um3": {"400 to 700 nm": 13, "700 to 1350 nm": 5.4}, "mean_interband_ε2_from_800_to_2500_nm": 30}, "ground_state": {"method": "r²SCAN", "program": "dft", "energy_above_hull_meV_per_atom": 0, "magnetic_order": "none"}, "notes_on_the_results": {"notes": ["The free electrons' plasma energy is 3.09 eV (3.7 along b, 3.3 at 6° from a and 2.1 nearly perpendicular to the ab plane). The plasmon is given for light polarised in the direction in which the crystal conducts best. That polarisation's ε₁ first rises through zero at 0.90 eV, but with an ε₂ of 27 that is too damped to count as a plasmon. The lowest zero that is sharp, or has little loss, is the plasmon at 16.29 eV.", "For light polarised in the direction in which the crystal conducts best, the ε₂ of the transitions between bands is already over 1 at 0.3 eV, the lowest energy that is looked at, so no onset is given. A clear window, in which it stays under 1 just above the plasmon, is looked for only where the plasmon lies under 5 eV.", "At 633 nm, depending on the polarisation, the reflectance runs from 46 to 53%, a contrast of 7 points.", "The absorption of a small sphere of it in water has no strong, clear peak between 0.5 and 5 eV, but rises to 43 μm² per μm³ by 5 eV. The sphere's plasmon needs ε₁ near −3.5 and a small ε₂.", "From 4.68 eV to 6.04 eV, ε₁ is negative for one polarisation and positive for another, and that is the widest of several such stretches. But to count as hyperbolic it has to be larger in size than ε₂ in both, and no such range is 0.05 eV wide. Within that stretch it comes nearest at 4.92 eV, where ε is −2.4 + 11i perpendicular to the bc plane and 2.0 + 9.1i along c."]}, "run_times": {"this_property": ["r²SCAN single point with independent-particle optics (8 atoms, 320 k-points, 80-point k-mesh for the optics, 164 bands, k·p interpolation between the k-points): 2.2 min on 4 vCPUs (Intel Xeon)."]}}